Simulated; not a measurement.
{"formula": "Al2O3", "space_group": "C2/m", "property": "point defect", "of": {"defect": "interstitial Li"}, "method": {"name": "r²SCAN supercell at one k-point, searched from several starting structures in PBEsol, corrected for its size, and set against HSE06's band edges, with the energies of the states that are stable or nearly so from a larger supercell of 190 atoms", "program": "VASP 6.6.1, with our DFT code for the band edges and the permittivity, and pydefect 0.10.1 for the correction", "known_error": "This sort of defect wasn't checked systematically, but donors' levels deeper than 0.1 eV were 0.4 eV from measured ones on average, and anion vacancies' 0.6 eV; formation energies were 0.5 eV off for Schottky and Frenkel pairs, nearly all in halides, and a like calculation of neutral oxygen vacancies was 0.8 eV off; those tests had no larger supercell."}, "notes": ["Charges from +1 to −1 were calculated, in a supercell of 100 atoms whose images lie 10.2 Å apart. There, at one mean-value k-point, away from Γ, VASP relaxed 20 defect structures with PBEsol, and then, with r²SCAN, the best at each charge that the defect held. A relaxation stops, often at its first step in the second functional, once it is predicted to gain under 4 meV more in the first or 8 meV in the second, and that gain is counted. One that runs out of steps may have up to 50 meV left. The size correction (after Kumagai and Oba) uses a static permittivity of 8.0 to 8.5 by axis.", "Only its likeliest places were calculated, so a lower one may have been missed. Only the nearest neighbours are listed, so longer bonds may be left out. HSE06 often makes so wide a gap too narrow, by a few tenths of an eV or, in the widest, by over 2 eV, so levels may lie further from one edge or both than is given, and one just inside the true gap may be missed. The edges' error also passes into the formation energies of charged states, and of those with a shallow or localised carrier.", "The remaining notes are on the crystal's structure and ground state.", "A real form can lie above another if it is made at high pressure or temperature. DFT can also misrank two forms, as r²SCAN puts rutile above anatase, and hcp Co above bcc.", "The gap in r²SCAN is typically 20 to 30% too narrow, by our tests."], "caution": "Some of these results are doubtful; see the notes after them.", "values": {"host_band_gap_eV": 6.56, "stable_charges": [1, 0], "further_charges_may_be_stable": true, "transition_levels": [{"charges": "+1/0", "above_valence_band_eV": null, "below_conduction_band_eV": null}], "formation_energy_with_fermi_level_at_valence_band_top_eV": {"+1": -1.71, "0": null}, "formation_energy_with_fermi_level_in_mid_gap_eV": 1.57, "growth_for_these_energies": {"favours_the_defect": "most", "chemical_potentials_from_elements_at_0_K_eV": {"Li": -1.45}, "in_equilibrium_with": ["elemental Al", "solid LiAl₅O₈ from the Materials Project"]}}, "structure": {"cell": {"a": 11.809, "b": 2.91, "c": 5.62, "beta": 104.05}, "sites": [["Al", "4i", 0.0904, 0, 0.2957], ["Al", "4i", 0.342, 0, 0.1828], ["O", "4i", 0.1606, 0, 0.6089], ["O", "4i", 0.1735, 0, 0.067], ["O", "4i", 0.4952, 0, 0.7573]], "relaxed_in": "r²SCAN", "starting_structure": "a measured one from the Crystallography Open Database"}, "ground_state": {"method": "r²SCAN", "program": "our DFT code", "energy_above_hull_meV_per_atom": 21, "magnetic_order": "none"}, "notes_on_the_results": {"notes": ["Aligned by the mean electrostatic potential, HSE06's valence-band top lies 0.91 eV below r²SCAN's, and its conduction-band bottom 0.09 eV above r²SCAN's, whose gap is 5.56 eV with the supercell's settings. Unless it is said below, a deep level stays put while those edges move, so its depth changes by that edge's shift.", "With r²SCAN, VASP also relaxed the states that are stable or nearly so in a larger supercell, of 190 atoms whose images lie 12.9 Å apart, and corrected them likewise. That changed their energies by +0.03 eV at +1. The results include those changes, while the structures and any other state's energy are the first cell's. Counting from the valence-band top, the first cell alone gave (+1/0) not settled.", "The level (+1/0) isn't settled: at a charge of 0, the search for a trapped electron found only one that has at most a quarter of its orbital on any one atom, and whose depth this method can't give. Such a carrier can still be a small polaron that one atom shares with its neighbours. By r²SCAN or r²SCAN+rVV10, with the self-interaction taken out, most that we examined had over two thirds of their orbital on seven atoms. It isn't known whether the defect can turn negative.", "At a charge of +1, it has 3 O at 1.72 to 1.83 Å.", "From its element at 0 K, whatever else that would form, it costs 1.45 eV less.", "These further numbers aren't settled. At a charge of 0 the search for a trapped electron found one that is bound by 1.03 eV, but only 20% of it lies on its leading atom. The distortion that traps the electron costs 2.36 eV, so that its light would peak at 3.17 eV.", "These numbers aren't settled, and are only for information. With the Fermi level at the valence-band top, the formation energy came out at 4.78 eV or less at a charge of 0. A bound isn't a run's energy, but that of the next charge with a weakly bound carrier added.", "O₂ is taken as no richer than at 1000 K and 1 bar, and all else is at 0 K. With the Fermi level less than 1.71 eV above the valence-band top its energy is below zero, so it would form until it had pushed the Fermi level back.", "The remaining notes are on the crystal's structure and ground state.", "The crystal lies 21 meV per atom above another structure of this formula, a measured one (COD 2300448) in space group R-3c."]}, "run_times": {"this_property": ["Our DFT code, r²SCAN single point (10 atoms, 96 k-points): 4 s on 4 vCPUs (AMD EPYC 9R45).", "Our DFT code, HSE06 single point with band energies (10 atoms, 80 k-points, bands at 3 k-points): 26 s on 16 vCPUs (AMD EPYC).", "Our DFT code, r²SCAN single point with band energies (10 atoms, 200 k-points, bands at 4 k-points): 7 s on 4 vCPUs (AMD EPYC).", "Our DFT code, r²SCAN DFPT Γ-point phonons, permittivity and Born charges with their ground state (10 atoms, 96 k-points, further k-points of its own for the field's response): 26 s on 4 vCPUs (Intel Xeon 6975P-C).", "pydefect, finite-size charge corrections, 24 runs: 2 to 3 s each on 4 vCPUs, summing to 51 s.", "Its runs, timed or not, include those on the perfect crystal, and any on an element, but not those behind its hull of competing phases."]}}